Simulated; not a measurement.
{"formula": "Zr5ZnAl3", "space_group": "P6_3/mcm", "property": "relaxed structure and formation energy", "method": {"name": "r²SCAN", "program": "dft", "known_error": "On alloys and other crystals with few anions or none in our tests, it missed measured formation enthalpies by 0.05 eV per atom and volumes by 1.5% on average. Its competing phases and elements may have used any of our builds. Put on one zero, their energies agreed within 0.13 meV per atom in nine of ten, but about one magnetic run in fifty ended in another state."}, "notes": ["The hull is built from a list of measured and predicted phases of these elements, in the same method. Most of those were relaxed by a learned potential and then loosely by DFT, which in a few left the potential's cell as it was.", "In our tests the cohesive energies of 22 transition metals missed by 0.4 eV per atom on average, and a compound carries its elements' errors in proportion.", "The states at the Fermi level are averaged over about 0.1 eV.", "A label such as Zr1 counts that element's sites, in the structure's order.", "The formation energy is relative to ω-Zr (lower in r²SCAN than its usual form), hcp Zn and fcc Al.", "Our list of phases has no other structure of this formula, so none was compared."], "caution": "Some of these results are doubtful; see the notes after them.", "structure": {"cell": {"a": 8.425, "c": 5.788}, "sites": [["Zr", "4d", "1/3", "2/3", 0], ["Zr", "6g", 0.2887, 0, 0.25], ["Zn", "2b", 0, 0, 0], ["Al", "6g", 0.6307, 0, 0.25]], "relaxed_in": "r²SCAN", "before_relaxation": {"source": "a guess, made by putting other elements into a known structure and scaling its cell", "space_group": "P6_3/mcm", "cell": {"a": 8.415, "c": 5.741}, "sites": [["Zr", "4d", "1/3", "2/3", 0], ["Zr", "6g", 0.3081, 0, 0.25], ["Zn", "2b", 0, 0, 0], ["Al", "6g", 0.6398, 0, 0.25]]}}, "values": {"formation_energy_eV_per_atom": -0.435, "energy_above_hull_meV_per_atom": 35, "cohesive_energy_eV_per_atom": 4.96, "band_gap_eV": 0.0, "states_at_fermi_level_per_eV_per_atom": 0.68, "unenhanced_sommerfeld_coefficient_mJ_per_K2_per_mol_of_atoms": 1.61, "density_g_per_cm3": 5.62, "volume_Å3_per_atom": 19.77, "magnetic_order": "none", "list_of_orders": [{"order": "parallel spins", "energy_meV_per_magnetic_atom": -2.4}, {"order": "no moments", "energy_meV_per_magnetic_atom": 0}], "dimensions_of_bonding": 3, "is_polar": false, "nearest_neighbours_Å": {"Zr–Al": 2.83, "Zr–Zn": 2.83, "Zr–Zr": 2.89}, "neighbours": {"Zr1": "8 Zr (2 at 2.89 and 6 at 3.34 Å) and 6 Al at 3.04 Å", "Zr2": "2 Zn at 2.83 Å, 5 Al (2 at 2.83, 1 at 2.88 and 2 at 2.97 Å) and 4 Zr at 3.34 Å", "Zn": "6 Zr at 2.83 Å and 2 Zn at 2.89 Å", "Al": "9 Zr at 2.83 to 3.04 Å"}, "shortest_distances_of_other_pairs_Å": {"Zn–Al": 3.43, "Al–Al": 3.64}, "lowest_mixture_of_other_formulas": [{"formula": "Zr4Al3", "space_group": "P6/mmm", "share_of_atoms": 0.778, "formation_energy_eV_per_atom": -0.512, "structure_is_from": "the Materials Project"}, {"formula": "ZrZn", "space_group": "Pm-3m", "share_of_atoms": 0.222, "formation_energy_eV_per_atom": -0.322, "structure_is_from": "the Materials Project"}], "energy_above_that_mixture_meV_per_atom": 35}, "notes_on_the_results": {"notes": ["DFT reaches this structure both by itself and after a learned potential has taken the relaxation's first steps. No distortion of lower symmetry was looked for, except any that an order of spins or orbitals brings, so the crystal may be unstable against one.", "This is the lowest state found from eight collinear starts. The list's distances and energies, per magnetic atom, are from rougher runs with fewer k-points, on the structure relaxed from parallel spins. With the two compared states relaxed and with the full k-points, the lowest of them loses its moments. The atoms that count as magnetic here are 2/5 of the Zr."]}, "run_times": {"relaxation_and_ground_state": ["The learned potential PET-MAD, first guess at the structure, which DFT may not use (18 atoms): 11 s on 4 vCPUs (AMD EPYC).", "r²SCAN single point, 4 runs (18 atoms): from 10 s (150 k-points, light settings) to 17 s (36 k-points, spin-polarised) on 4 vCPUs (AMD EPYC), summing to 55 s.", "r²SCAN single point, 11 runs: from 8 s (18 atoms, 324 k-points) to 40 s (36 atoms, 108 k-points, spin-polarised, light settings) on 16 vCPUs, summing to 3.6 min.", "r²SCAN relaxation, 2 runs (18 atoms): 7 s (80 k-points, 5 steps) and 11 s (175 k-points, 4 steps) on 16 vCPUs (AMD EPYC).", "r²SCAN single point with band energies (18 atoms, 175 k-points, bands at 78 k-points): 9 s on 16 vCPUs (AMD EPYC).", "Together these used 69 vCPU-minutes."]}}